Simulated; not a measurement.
{"formula": "Cr2Rh3Ir3", "space_group": "Pm", "property": "altermagnetism and spin splitting", "method": {"name": "r²SCAN", "program": "dft", "known_error": "Its classing of a given order agreed with a second analysis for all 137 antiferromagnets in our tests, so it is as sure as the calculated order and structure."}, "notes": ["The values leave out spin–orbit coupling.", "The remaining notes are on the crystal's structure and ground state.", "r²SCAN puts the magnetic metals Cr, Fe and Co too low in energy beside many of their compounds, so one that has been made can seem unstable, most of all where that element is among its competing phases.", "r²SCAN can give a metal moments that are too large, or that the real one lacks, and can choose the wrong order."], "caution": "The crystal's structure or ground state is in some doubt; see the notes after the results.", "structure": {"cell": {"a": 5.393, "b": 4.303, "c": 5.404, "beta": 119.82}, "sites": [["Cr", "1a", 0, 0, 0], ["Cr", "1b", 0.3354, 0.5, 0.672], ["Rh", "1a", 0.0035, 0, 0.5032], ["Rh", "1a", 0.4988, 0, 0.5044], ["Rh", "1b", 0.8367, 0.5, 0.1686], ["Ir", "1a", 0.5, 0, 0.9993], ["Ir", "1b", 0.3314, 0.5, 0.1684], ["Ir", "1b", 0.8356, 0.5, 0.6723]], "relaxed_in": "r²SCAN", "starting_structure": "a calculated one from the Open Quantum Materials Database"}, "values": {"is_altermagnet": false, "largest_spin_moment_within_a_sphere_μB": 2.31}, "ground_state": {"method": "r²SCAN", "program": "dft", "energy_above_hull_meV_per_atom": 33, "magnetic_order": "antiferromagnetic", "kind_of_order_is_decided_in_this_method": false}, "notes_on_the_results": {"notes": ["In the calculated order, spins are opposed in half of the Cr1–Cr2 pairs at 3.78 Å and in half at 3.81 Å. An element's sites are numbered as they come in the structure. The real crystal's pattern can be another.", "It isn't an altermagnet, since a translation takes one spin's atoms to the other's, which makes the two spins' bands the same at every k-point. None of the orders that were searched is one.", "The remaining notes are on the crystal's structure and ground state.", "Another structure of this formula, one from our own calculations in space group Amm2, lies 7 meV per atom below the crystal.", "The magnetic order is undecided, since the lowest states are too close to rank with confidence.", "In its magnetic order, a distortion shifts atoms by up to 0.02 Å, which is averaged out in the structure that is given."]}}